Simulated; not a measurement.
{"what": "The least recoil energy that knocks HfF₅ off a surface, as in sputtering and in the ion step of plasma atomic layer etching", "surface": "bare amorphous HfO₂, then modified (O replaced by 2 F: 9 in the cell, or 7.5 per nm²)", "kick": "It's given to the group HfF₅, led by its Hf, with ligands that it shared with its neighbours, along the outward normal. All its atoms get the same velocity, whereas a real collision usually hits one. Of a recoil of the Hf alone, only 65% would be the motion of the group as a whole, so its threshold could be quite different.", "series": "Other records change the material, its ending, the modifier, its coverage, the kicked atoms or the angle.", "method": "Born–Oppenheimer molecular dynamics in plane-wave PAW DFT, with r²SCAN in VASP, a cutoff of 400 eV and no dipole correction. It has Γ alone, Gaussian smearing of 0.08 eV, whose free energy it follows, and the PAW files F, H, Hf_pv and O.", "search": "The kicked atoms are given one common velocity, and the rest start still, at 0 K. Velocity Verlet moves them on VASP's forces, with no thermostat and a time step that keeps each move under about 0.1 Å. As bonds stretch, the electrons are solved again from spin-polarised starts, and a lower state is taken. A trial near the threshold then goes back to about where that state became the lower. The energy that it still gains is added to the outward motion of the kicked atoms and their ligands. A trial ends once the leading atom has turned back, or has come clear, with whatever it carries, by 2.5 Å more than the covalent radii's sum and at least 4 Å, or by 0.8 Å less once it's over the whole slab and pulled by under 0.2 eV/Å. One that does neither in 1.6 ps or 700 steps, or that nears the slab's next image, counts as not leaving. One that is clear counts as leaving if it has energy to spare. That is its kinetic energy along the normal, less the binding that remains and the numerical drift of the total energy, of which a hot molecule, or one with atoms that weren't kicked, is charged only its rise's share. The binding comes from the slab and the fragment calculated apart, each neutral and as it stands. Kicks are tried until one that takes it off and one that doesn't lie within 6%. That assumes that a stronger kick never does less, which can fail where the atom runs into others or can take them with it. Where that seemed likely, a weaker kick was tried too.", "limits": "This is one site and one direction, and counts only the first flight. What leaves is taken to be neutral, and the electrons stay in their lowest state that was found. Their total spin is free to change, which a real flight may be too quick for, and would then cost more. There are no vibrations, which would spread the threshold, and no spin–orbit coupling, which would lower it for a heavy open-shell atom. It isn't the ion energy at which sputtering begins, since an ion passes on only part of its energy, and that has to be turned outwards.", "check_against_measurements": "Three thresholds in r²SCAN were checked against electron-beam damage. A threshold's largest part is the energy to free an atom, which was checked by 24 elements' cohesive energies, without zero-point or spin–orbit terms. In r²SCAN those are a mean of 0.36 eV (6%) off, and the differences between elements 0.51 eV (25%), of which 94% have the right sign. The three thresholds meet the marks that were set beforehand, and those differences miss theirs, of 20%. Neither check has a surface of this sort, so it's unchecked.", "slab": "Hf₂₈F₁₈H₆O₅₀, over 119 Å². The slab was cut from a glass that the learned potential PET-MAD-S 1.6 quenched from the melt, and that r²SCAN+rVV10 relaxed to zero stress. Its lower part is held, and carries three split water molecules. That potential placed the water, and annealed the slab, and r²SCAN+rVV10 then chose among several forms. Of the surface before its modification: This is one patch of 1.2 nm² of one glass, whose sites differ from each other and from other patches'. The modified layer is the lowest, in r²SCAN+rVV10 in our DFT code, of those that learned potentials proposed after 16,207 trial structures. A plasma leaves a layer that is less ordered, and often thicker. Its lattice is r²SCAN+rVV10's, from our DFT code. Its free atoms were relaxed in r²SCAN in VASP, to a largest force of 0.04 eV/Å.", "threshold_in_r²SCAN": {"eV": 8.93, "between_eV": [8.686, 9.164], "found": "as the middle of those two kicks, to within 2.7%", "the_Hf_leaves_just_above_it_as": "HfF₄"}, "the_kicked_atoms": {"about": "In r²SCAN, before the kick. Bonds are judged by distance, up to 1.25 times the covalent radii's sum, but none is counted between a compound's cations, and only one for an H on a non-metal. Bader's charges scatter by about 0.1 e between like atoms.", "kicked_mass_Da": 273.5, "depth_of_the_Hf_under_the_highest_atom_Å": 1.82, "bonds_to_the_rest_Å": {"Hf–F": [2.05, 2.2], "F–Hf": [2.04, 2.08, 2.12, 2.12]}, "bonds_within_the_group_Å": {"Hf–F": [1.86, 2.04, 2.08, 2.09, 2.15]}, "Bader_charges_e": {"the_kicked_Hf": 2.8, "the_whole_group": -0.74, "mean_of_the_atoms_that_hold_it": {"F": -0.77, "Hf": 2.73}}, "the_slab's_gap_on_these_k_points_eV": 4.57}, "frozen_removal_energy": {"about": "The energy to take the kicked atoms far away with every atom frozen, theirs and the slab's, as single points on the r²SCAN structure. The slab and the free atoms are each neutral, and each the lowest that a few starting spins led to. The other methods start from r²SCAN's electronic states, and only rVV10 has long-range dispersion. Nothing relaxes, so it's more than a desorption energy.", "eV": {"r²SCAN": 14.51, "r²SCAN+rVV10": 15.03, "PBEsol": 13.52, "RPBE": 11.25, "HSE06": 14.47}, "the_methods": "agree that it costs energy", "spread_eV": 3.78, "spread_%_of_r²SCAN's": 26.1, "moments_in_r²SCAN_μB": {"free HfF₅": 1, "the slab that is left": 1.0}}, "trials_in_r²SCAN": [{"kick_eV": 7.397, "outcome": "the Hf turned back", "after_fs": 294, "steps_calculated": 101, "highest_rise_of_the_group's_centre_Å": 1.98, "drift_of_the_total_energy_%_of_the_kick": 7.8}, {"kick_eV": 8.233, "outcome": "the Hf turned back", "after_fs": 564, "steps_calculated": 192, "highest_rise_of_the_group's_centre_Å": 2.88, "drift_of_the_total_energy_%_of_the_kick": 12.8}, {"kick_eV": 8.686, "outcome": "the Hf turned back", "after_fs": 801, "steps_calculated": 272, "highest_rise_of_the_group's_centre_Å": 3.93, "drift_of_the_total_energy_%_of_the_kick": 19.0}, {"kick_eV": 9.164, "outcome": "HfF₄ leaves", "kicked_atoms_that_the_Hf_left_behind": ["F"], "after_fs": 526, "steps_calculated": 182, "highest_rise_of_the_group's_centre_Å": 5.01, "binding_that_remains_eV": 0.06, "spare_eV": 0.3, "drift_of_the_total_energy_%_of_the_kick": 12.1}, {"kick_eV": 10.2, "outcome": "HfF₄ leaves", "kicked_atoms_that_the_Hf_left_behind": ["F"], "after_fs": 453, "steps_calculated": 161, "highest_rise_of_the_group's_centre_Å": 5.44, "binding_that_remains_eV": 0.0, "spare_eV": 1.08, "drift_of_the_total_energy_%_of_the_kick": 7.6}, {"kick_eV": 15.64, "outcome": "HfF₅ comes clear, but would fall back", "after_fs": 259, "steps_calculated": 110, "highest_rise_of_the_group's_centre_Å": 5.28, "binding_that_remains_eV": 3.64, "spare_eV": -0.51, "drift_of_the_total_energy_%_of_the_kick": 4.1}, {"kick_eV": 16.5, "outcome": "HfF₅ leaves", "after_fs": 241, "steps_calculated": 104, "highest_rise_of_the_group's_centre_Å": 5.31, "kinetic_energy_along_the_normal_eV": 4.44, "binding_that_remains_eV": 3.96, "spare_eV": 0.13, "drift_of_the_total_energy_%_of_the_kick": 3.7}, {"kick_eV": 16.67, "outcome": "HfF₅ leaves", "after_fs": 242, "steps_calculated": 105, "highest_rise_of_the_group's_centre_Å": 5.38, "kinetic_energy_along_the_normal_eV": 4.56, "binding_that_remains_eV": 3.91, "spare_eV": 0.36, "drift_of_the_total_energy_%_of_the_kick": 3.2}, {"kick_eV": 20.61, "outcome": "HfF₅ leaves", "after_fs": 168, "steps_calculated": 83, "highest_rise_of_the_group's_centre_Å": 4.75, "kinetic_energy_along_the_normal_eV": 8.53, "binding_that_remains_eV": 2.4, "spare_eV": 5.83, "gained_by_changes_of_spin_state_eV": 0.02, "drift_of_the_total_energy_%_of_the_kick": 2.3}], "the_slowest_flight_that_left": {"about": "In r²SCAN, after the kick of 9.164 eV. The rise, the kinetic energy and the pull are along the normal, for the centre of mass of the kicked atoms with any ligands that hung on them, less any that have broken away. Their moment is that within the PAW spheres, which hold only part of it.", "columns": ["fs", "rise_Å", "kinetic_energy_eV", "the_cell's_potential_energy_eV", "pull_back_eV_per_Å", "moment_μB"], "rows": [[23.04, 0.56, 6.88, 1.73, 6.0, 0.0], [47.04, 1.03, 4.3, 2.99, 4.31, 0.0], [79.71, 1.54, 2.81, 4.66, 2.66, 0.0], [119.85, 2.02, 1.41, 5.15, 2.85, 0.0], [183.65, 2.52, 0.51, 5.53, 1.75, 0.0], [268.29, 3.01, 0.55, 6.1, -0.28, 0.0], [349.26, 3.5, 0.54, 6.67, -0.18, 0.0], [424.26, 4.01, 0.72, 6.23, -0.04, 0.0], [496.26, 4.5, 0.58, 6.64, 0.51, 0.0], [526.26, 5.01, 6.37, 0.02, 0.0]], "hardest_pull_eV_per_Å": 6.02, "at_a_rise_of_Å": 0.62, "as_HfF₄_comes_clear": {"angle_from_the_normal_deg": 47, "kinetic_energy_of_its_sideways_motion_eV": 0.78, "kinetic_energy_of_its_rotation_and_vibration_eV": 0.83, "kinetic_energy_of_the_slab_eV": 1.6, "largest_move_of_an_atom_of_the_slab_Å": 2.54}}, "tests_of_the_method": {"The frozen removal energy in r²SCAN on a shifted 2×2 mesh": {"eV": 14.53, "difference_eV": 0.03, "difference_%": 0.2}}, "structure": {"about": "In Å, with atoms counted from 0.", "cell": [[11.045, 0.0, 0.0], [-0.301, 10.819, 0.0], [0.0, 0.0, 26.6]], "symbols": ["O", "O", "O", "Hf", "Hf", "O", "O", "O", "Hf", "O", "Hf", "Hf", "O", "O", "O", "O", "O", "Hf", "O", "Hf", "Hf", "O", "O", "O", "O", "O", "O", "Hf", "O", "O", "Hf", "O", "Hf", "Hf", "O", "Hf", "O", "O", "O", "Hf", "O", "H", "H", "O", "H", "H", "O", "H", "H", "O", "Hf", "O", "O", "O", "O", "O", "Hf", "Hf", "O", "Hf", "O", "Hf", "O", "O", "O", "Hf", "O", "Hf", "O", "Hf", "O", "Hf", "Hf", "Hf", "Hf", "Hf", "O", "Hf", "O", "O", "O", "F", "O", "O", "O", "F", "F", "F", "F", "F", "F", "F", "F", "F", "F", "F", "F", "F", "F", "F", "F", "F"], "positions": [[4.261, 1.958, 4.916], [9.528, 8.735, 4.066], [10.165, 4.413, 4.75], [1.026, 4.792, 4.981], [-0.088, 9.996, 4.558], [4.146, 7.474, 2.655], [6.901, 8.256, 4.61], [1.971, 3.436, 3.627], [3.057, 7.979, 4.209], [5.046, 4.194, 6.951], [2.333, 1.742, 4.914], [5.618, 2.347, 6.356], [9.872, 0.572, 5.287], [7.57, 2.533, 5.751], [1.544, 9.102, 3.87], [0.983, 5.385, 6.872], [2.018, 6.307, 4.3], [8.725, 8.243, 5.782], [9.403, 6.454, 6.39], [8.717, 4.309, 6.109], [5.617, 9.168, 6.042], [10.53, 9.066, 6.431], [4.279, 2.08, 8.061], [5.564, 0.263, 6.567], [1.72, 0.124, 5.932], [3.958, 7.954, 6.117], [6.887, 7.56, 6.973], [8.797, 1.012, 6.78], [7.66, 9.826, 6.836], [9.74, 2.813, 7.216], [-0.152, 6.857, 7.828], [7.726, 4.499, 7.956], [0.732, 10.249, 7.7], [0.517, 3.438, 7.92], [1.548, 3.061, 6.13], [6.206, 5.764, 7.69], [1.466, 8.172, 7.661], [6.846, 1.814, 8.203], [5.192, 9.052, 8.168], [3.387, 7.977, 8.179], [6.962, 5.309, 5.578], [6.879, 6.044, 4.958], [6.892, 8.544, 3.691], [1.034, 0.885, 3.479], [0.503, 1.544, 3.021], [2.618, 3.776, 3.006], [4.565, 9.685, 4.312], [4.377, 10.627, 4.22], [3.936, 6.808, 2.0], [4.223, 6.124, 8.346], [4.043, 3.953, 8.788], [9.433, 8.114, 8.765], [10.022, 0.205, 8.215], [10.315, 5.002, 8.605], [5.725, 4.155, 9.707], [2.828, 10.123, 8.542], [5.219, 0.307, 8.677], [7.345, 8.674, 8.797], [1.037, 1.534, 8.402], [7.468, 3.201, 9.57], [0.474, 6.821, 9.864], [4.644, 5.226, 12.806], [6.84, 6.819, 9.449], [0.486, 9.919, 9.703], [4.268, 0.422, 10.494], [10.691, 1.066, 9.943], [8.394, 4.656, 10.722], [10.341, 5.099, 10.577], [9.978, -0.337, 11.27], [2.339, 9.982, 10.633], [3.035, 8.098, 10.231], [10.154, 8.562, 10.692], [7.522, 6.587, 11.444], [7.68, 10.879, 11.318], [4.82, 1.08, 12.411], [1.627, 3.14, 11.911], [0.966, 8.557, 11.801], [1.9, 6.886, 11.405], [9.572, 6.774, 11.498], [11.987, 5.083, 11.801], [0.154, 3.129, 10.277], [2.064, 4.415, 8.896], [6.669, 10.444, 9.559], [8.79, 1.712, 10.232], [7.983, 8.702, 10.851], [3.476, 5.386, 10.95], [7.8, 11.8, 12.988], [1.448, 1.021, 11.144], [4.916, 5.492, 14.625], [3.172, 2.94, 10.502], [7.55, 7.4, 13.174], [5.198, 0.858, 14.236], [0.229, 2.552, 13.029], [3.159, 10.221, 12.522], [6.156, -0.496, 12.175], [3.139, 6.752, 13.015], [5.399, 6.833, 11.78], [6.654, 4.997, 12.547], [2.953, 1.814, 12.846], [6.421, 1.802, 11.09], [5.003, 3.187, 12.568], [2.85, 4.225, 13.192]], "held_atoms": [0, 1, 2, 3, 4, 5, 6, 7, 8, 9, 10, 11, 12, 13, 14, 15, 16, 17, 18, 19, 20, 21, 22, 23, 24, 25, 26, 27, 28, 29, 30, 31, 32, 33, 34, 35, 36, 37, 38, 39, 40, 41, 42, 43, 44, 45, 46, 47, 48], "kicked_atoms": [61, 88, 97, 100, 101, 95], "direction_of_the_kick": [0, 0, 1], "moves_of_over_0.2_Å_by_the_end_of_the_trial_at_9.164_eV": {"O 54": [0.04, -0.23, 0.06], "Hf 61": [-2.65, -0.38, 5.11], "O 64": [0.06, -0.23, 0.13], "Hf 65": [0.13, -0.06, 0.2], "O 68": [0.1, -0.08, 0.21], "Hf 73": [0.05, -0.22, 0.1], "Hf 74": [0.18, -0.47, 0.14], "Hf 75": [0.73, 0.47, 0.44], "O 78": [-0.02, -0.09, 0.24], "O 83": [0.02, -0.24, 0.06], "O 84": [0.15, -0.08, 0.17], "F 85": [-0.14, -0.01, 0.38], "F 86": [-0.24, -0.52, 0.25], "F 87": [0.08, -0.31, 0.28], "F 88": [-2.04, -2.29, 2.97], "F 89": [-0.24, -0.15, 0.06], "F 90": [-1.62, -0.12, -1.22], "F 91": [0.02, -0.65, 0.12], "F 92": [0.89, -0.07, 0.23], "F 93": [-0.08, -0.12, 0.19], "F 94": [0.01, -0.46, -0.02], "F 95": [-1.4, -0.8, 3.53], "F 96": [1.63, -1.65, 1.04], "F 97": [-6.53, -0.25, 6.04], "F 98": [1.19, 0.69, -0.02], "F 99": [0.05, -0.2, 0.16], "F 100": [-2.11, 2.69, 6.6], "F 101": [0.0, 0.56, 0.58]}}, "run_times": ["r²SCAN relaxation in VASP (102 atoms): 689 s on 32 vCPUs (AMD EPYC).", "single point in VASP (r²SCAN), 10 runs (96 to 102 atoms): 109 to 1,017 s each on 32 vCPUs (AMD EPYC, Intel Xeon).", "single points of a free atom or molecule in VASP, in several spin states (r²SCAN), 7 runs (5 to 6 atoms): 268 to 504 s each on 16 vCPUs (AMD EPYC, Intel Xeon).", "a leg of a r²SCAN trajectory in VASP, 23 runs (102 atoms): 905 to 5,123 s each on 32 vCPUs (AMD EPYC, Intel Xeon).", "single points in VASP (r²SCAN, r²SCAN+rVV10, PBEsol, RPBE), 2 runs (96 to 102 atoms): 474 to 717 s each on 32 vCPUs (AMD EPYC).", "single points of a free atom or molecule in VASP, in several spin states (r²SCAN, r²SCAN+rVV10, PBEsol, RPBE) (6 atoms): 599 s on 16 vCPUs (Intel Xeon).", "r²SCAN single point in VASP, with Bader's charges by critic2 (102 atoms): 280 s on 32 vCPUs (Intel Xeon).", "single points in VASP (r²SCAN, HSE06), 2 runs (96 to 102 atoms): 909 to 1,355 s each on 32 vCPUs (AMD EPYC, Intel Xeon).", "single points of a free atom or molecule in VASP, in several spin states (r²SCAN, HSE06) (6 atoms): 762 s on 16 vCPUs (AMD EPYC)."]}